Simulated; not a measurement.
{"formula": "Zr5Ga2Si2", "space_group": "Cmce", "property": "Bader charges", "method": {"name": "r²SCAN, with Bader's analysis of the density", "program": "our DFT code", "known_error": "In our tests on over 100 crystals, our DFT code's and VASP's mean charges of an element differed by 0.01 e in the median, and by about 0.3 e at most, in perchlorates, where our DFT code's match a calculation with all the electrons."}, "notes": ["Sites are numbered by element in the order of the structure's list, and are given only where an element's atoms differ by 0.05 e or more.", "A Bader charge is not an oxidation state: in a salt it's usually smaller, and in an alloy it also counts how the atoms share the space.", "Our own script averages the atoms' charges, and gives any maximum of the density on a bond between two like atoms of a non-metal or metalloid to those atoms.", "Electrons between the atoms, as in an electride, count as an atom's unless the density has a maximum there."], "values": {"mean_charges_e": {"Zr": 1.28, "Ga": -1.48, "Si": -1.71}, "charges_of_unlike_sites_e": {"Zr1": 1.1, "Zr2": 1.32}, "mean_basin_volumes_Å3": {"Zr": 15.9, "Ga": 25.1, "Si": 22.1}}, "structure": {"cell": {"a": 13.728, "b": 7.127, "c": 7.119}, "sites": [["Zr", "4a", 0, 0, 0], ["Zr", "16g", 0.132, 0.1784, 0.3247], ["Ga", "8d", 0.211, 0, 0], ["Si", "8f", 0, 0.1216, 0.6226]], "relaxed_in": "r²SCAN", "starting_structure": "a calculated one from the Alexandria database"}, "ground_state": {"method": "r²SCAN", "program": "our DFT code", "energy_above_hull_meV_per_atom": 77, "magnetic_order": "none"}, "run_times": {"this_property": ["Our DFT code, r²SCAN single point with Bader charges (18 atoms, 256 k-points): 28 s on 16 vCPUs (Intel Xeon)."]}}